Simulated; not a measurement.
{"property": "XPS core-level shifts at a defect", "host": "germanium", "formula": "Ge", "space_group": "Fd-3m", "defect": "C on a site of Ge next to Ga on a site of Ge", "symbol": "C_Ge–Ga_Ge(-1)", "charge": -1, "series": ["Core-level shifts of Ga in germanium", "Core-level shifts of C in germanium", "Core-level shifts of the host's atoms around a guest on a site of Ge next to Ga on a site of Ge in germanium"], "method": "Every value is calculated by DFT, and not measured, in the plane-wave PAW program VASP 6.6.1. The cell has 216 sites, on the measured lattice (at 298 K, doi:10.1107/S0021889875010965), with one mean-value k-point, a cutoff of 410 eV, a finer grid for the density than usual and the PAW files C, Ga_d_GW and Ge_GW. The Ge that gets a hole has Ge_d_GW instead, whose d shell is in the valence, both with the hole and without, but not in the relaxation or the table of atoms. The start is the lowest state of this charge in an earlier search of many sites, shapes and spins, in r²SCAN and HSE06. Its relaxation is in the meta-GGA r²SCAN, as a closed shell. That state's bonds, charges and core levels are used to choose at most three atoms, within 5.5 Å of the defect. On that structure, r²SCAN, the screened hybrid HSE06 and the GGA PBEsol give each one's binding energy as the difference of two total energies (ΔSCF), without and with a whole core hole. Its electron leaves the cell, the valence electrons relax, and the atoms and the other core electrons are held. The hole has no spin, and there is no spin–orbit coupling. Such an energy holds a constant of the PAW file, so only its shift is given, from a reference in the same supercell. Our own code aligns each cell with the perfect one by its far atoms' core levels, and takes out the potential of a charged defect's images, as Kumagai and Oba's point charges (Phys. Rev. B 89, 195205) in the crystal's calculated static permittivity. Bader charges are from critic2, with the smooth valence density summed in the whole density's basins, so they can differ from all-electron ones. The warm-ups start from neutral atoms' density, which in a charged cell draws a harmless warning from VASP's mixer (BRMIX).", "definitions": "A positive shift is to a higher binding energy. It's that between two peaks of one sample, with one Fermi level, in the limit of few defects. A defect that moves the Fermi level also moves all the peaks together, which isn't counted. A charged defect's own potential is counted, with no screening by free carriers or by a nearby defect of the other sign. The initial-state part is from the Kohn–Sham core level in the ground state, and the screening part is the rest, which is negative where the electrons screen the hole better than at the reference. The final state is the one that an SCF with a closed shell reached, and there are no satellites, widths or intensities. Few atoms lie beside a dilute defect, so a shift doesn't show that its peak could be seen. A small v is a vacancy.", "lab_check": "This method missed its lab check, whose mark was a mean miss of 25%. On 36 shifts of a host's atom with one or two known bonds changed, r²SCAN's mean miss was 0.63 eV, or 56% of the measured shifts' mean size (59% in HSE06 and 52% in PBEsol). Of the 34 that were measured at 0.3 eV or more, it gave 33 the right sign and 1 almost no shift, but it gave the smaller shift of Si–H in silicon the wrong sign. All are lines of O, C, Si, Ge or As, so no metal's line was checked, and none was measured at a lone defect in a bulk crystal. They are of the same bond at a surface, at an interface or in a film, where its strain, screening and charge differ. Our shift was too large in 13 of the 14 where our defect was charged (mostly O–H), and too small in 15 of the 22 where it was neutral. On 6 shifts between two forms of a guest, mostly in heavily doped or implanted samples, r²SCAN's mean miss was 2.55 eV (89%), with every sign right. Most of that miss is from two shifts in SiO₂ between forms of opposite charge, which it made about 2.5 times too large.", "known_error": "In our tests in r²SCAN, a cell about twice as large moved 35 shifts at 16 charged defects by a mean 0.02 eV (1.5% of their mean size) and at most 0.08, and 12 shifts at 6 neutral ones by a mean 0.04 eV (6%) and at most 0.15, at a deep defect in silicon. A cutoff of 600 eV with harder PAW files for the light elements moved 20 shifts by a mean 0.01 eV (0.7%). Like atoms' core levels in the perfect cells differ by up to 0.04 eV, and mostly by under 0.01, so a shift of under 0.1 eV means little. Searching 61 defects again, with three times the random moves, found a lower state at 7 of their 183 stable charges (4%).", "notes": ["With one k-point, atoms that should be alike beside a deep defect in silicon can differ in their places and shifts, and the most shifted of them is the one given. This host's narrow gap probably gives it the same error."], "lines": [{"line": "Ga 2p", "atom": "Ga1", "which": "the defect's own Ga", "neighbours_in_r²SCAN": "1 C at 2.09 Å and 3 Ge at 2.49 Å", "Bader_charge_in_r²SCAN_e": 0.62, "against": "the line of Ga_Ge(-1) in the same crystal", "shift_eV": {"r²SCAN": 0.27, "HSE06": 0.28, "PBEsol": 0.23}, "agreement_between_methods": "The three methods agree on the sign. They span 0.05 eV, or 19% of their mean size.", "parts_in_r²SCAN_eV": {"initial_state": 0.15, "screening": 0.12}, "alignment_and_images_included_in_r²SCAN_eV": -0.02, "reference_sites_in_r²SCAN": [{"neighbours": "4 Ge at 2.42 to 2.43 Å", "Bader_charge_e": 0.34}]}, {"line": "C 1s", "atom": "C2", "which": "the defect's own C", "neighbours_in_r²SCAN": "3 Ge at 2.07 to 2.08 Å and 1 Ga at 2.09 Å", "Bader_charge_in_r²SCAN_e": -1.22, "against": "the line of C_Ge(0) in the same crystal", "note": "With the hole in the reference the lowest empty level lies only 0.19 eV in PBEsol above the highest filled one, at this k-point, and the far atoms feel only part of the charge that they do of a hole in the perfect crystal (74% in PBEsol). So some charge may have fallen towards that hole, or another final state may lie close by, and this shift is less sure.", "shift_eV": {"r²SCAN": -0.56, "HSE06": -0.58, "PBEsol": -0.5}, "agreement_between_methods": "The three methods agree on the sign. They span 0.08 eV, or 15% of their mean size.", "parts_in_r²SCAN_eV": {"initial_state": -0.61, "screening": 0.05}, "alignment_and_images_included_in_r²SCAN_eV": -0.15, "reference_sites_in_r²SCAN": [{"neighbours": "4 Ge at 2.10 Å", "Bader_charge_e": -1.15}]}, {"line": "Ge 2p", "atom": "Ge4", "which": "the Ge whose bonds the defect changes most, or one of several such, which is on or near a site of its own, 2.1 Å from the nearest part of the defect", "neighbours_in_r²SCAN": "1 C at 2.07 Å and 3 Ge at 2.49 to 2.51 Å", "Bader_charge_in_r²SCAN_e": 0.35, "against": "the line of Ge in the perfect crystal", "shift_eV": {"r²SCAN": 0.12, "HSE06": 0.14, "PBEsol": 0.11}, "agreement_between_methods": "The three methods agree on the sign. They span 0.03 eV, or 24% of their mean size.", "parts_in_r²SCAN_eV": {"initial_state": 0.05, "screening": 0.07}, "alignment_and_images_included_in_r²SCAN_eV": -0.17, "reference_sites_in_r²SCAN": [{"neighbours": "4 Ge at 2.45 Å", "Bader_charge_e": 0.0}]}], "structure_in_r²SCAN": {"shape": "One Ga lies 0.42 Å from a 4-fold site of Ge, with 1 C at 2.09 Å and 3 Ge at 2.49 Å. One C lies on a 4-fold site of Ge, with 3 Ge at 2.07 to 2.08 Å and 1 Ga at 2.09 Å. Those two atoms are 2.09 Å apart.", "largest_force_eV_per_Å": 0.02, "triplet_above_the_closed_shell_at_this_structure_and_k_point_eV": 0.66, "references": {"C_Ge(0)": "One C lies on a 4-fold site of Ge, with 4 Ge at 2.10 Å.", "Ga_Ge(-1)": "One Ga lies on a 4-fold site of Ge, with 4 Ge at 2.42 to 2.43 Å."}, "primitive_cell_Å": ["0.0000 2.8289 -2.8289", "-2.8285 -2.8288 0.0000", "0.0000 2.8289 2.8289"], "supercell_matrix": [[3, 6, 3], [3, 0, 3], [3, 0, -3]], "nearest_image_Å": 17}, "run_times": ["r²SCAN relaxation in VASP, with core levels and a triplet's single point, 3 runs (216 atoms): 1,073 to 1,368 s each on 16 vCPUs (AMD EPYC, Intel Xeon).", "r²SCAN relaxation of the perfect cell in VASP, with core levels (216 atoms): 403 s on 16 vCPUs (AMD EPYC).", "r²SCAN single point in VASP, and its Bader charges in critic2, 4 runs (216 atoms): 897 to 1,285 s each on 16 vCPUs (AMD EPYC).", "r²SCAN single points without a core hole and with each, in VASP, from a semilocal warm-up, 5 runs (216 atoms): 1,043 to 3,540 s each on 16 vCPUs (AMD EPYC).", "HSE06 single point without a core hole, in VASP, from a semilocal warm-up, 6 runs (216 atoms): 1,335 to 2,428 s each on 16 vCPUs (AMD EPYC, Intel Xeon).", "HSE06 single point with a core hole, in VASP, from a semilocal warm-up, 6 runs (216 atoms): 1,761 to 2,417 s each on 16 vCPUs (AMD EPYC, Intel Xeon).", "PBEsol single points without a core hole and with each, in VASP, from a semilocal warm-up, 5 runs (216 atoms): 379 to 1,554 s each on 16 vCPUs (AMD EPYC).", "PBEsol single point without a core hole, in VASP, from a semilocal warm-up (216 atoms): 180 s on 16 vCPUs (AMD EPYC)."]}